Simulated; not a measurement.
{"formula": "CuS3O9", "space_group": "Cc", "property": "band gap and magnetic moments under pressure", "method": {"name": "r²SCAN, from cells of slightly less and more volume with the shape and atoms relaxed, at 0 K", "program": "dft", "known_error": "In our tests of r²SCAN on nine mostly stiff crystals without moments, the gap's dE/d ln V was on average 1.0 eV from the measured one and its dE/dP 7 meV per GPa, though a soft crystal's error per GPa can be many times that, and those tests say nothing of a magnet's slopes."}, "notes": ["The remaining notes are on the crystal's structure and ground state.", "r²SCAN binds monovalent Cu in oxides too weakly against divalent Cu and the metal, by about 0.1 eV for each Cu atom in our test against measurement. So it makes Cu₂O unstable against CuO and Cu, though the real one is stable.", "r²SCAN can choose the wrong magnetic order, or give one to a crystal that really has none."], "caution": "The crystal's structure or ground state is in some doubt; see the notes after the results.", "structure": {"cell": {"a": 13.399, "b": 7.485, "c": 8.819, "beta": 126.75}, "sites": [["Cu", "4a", 0, 0.2422, 0], ["S", "4a", 0.1026, 0.457, 0.8038], ["S", "4a", 0.2379, 0.039, 0.7593], ["S", "4a", 0.364, 0.4897, 0.6234], ["O", "4a", 0.0514, 0.3308, 0.6548], ["O", "4a", 0.0801, 0.3531, 0.251], ["O", "4a", 0.0824, 0.4232, 0.947], ["O", "4a", 0.1643, 0.0405, 0.0726], ["O", "4a", 0.253, 0.4335, 0.9143], ["O", "4a", 0.3202, 0.3352, 0.6608], ["O", "4a", 0.3321, 0.0756, 0.4106], ["O", "4a", 0.3925, 0.3534, 0.2418], ["O", "4a", 0.4629, 0.46, 0.601]], "relaxed_in": "r²SCAN", "starting_structure": "a calculated one from the Alexandria database"}, "values": {"gap_slope_with_pressure_meV_per_GPa": 84.3, "gap_slope_with_log_volume_eV": -3.02, "least_direct_gap_slope_with_log_volume_eV": -2.63, "log_moment_slope_with_log_volume": -0.07, "hydrostatic_bulk_modulus_GPa": 35.8}, "ground_state": {"method": "r²SCAN", "program": "dft", "energy_above_hull_meV_per_atom": 29, "band_gap_eV": 1.4, "magnetic_order": "antiferromagnetic"}, "notes_on_the_results": {"notes": ["With 2% less and more volume (steps of 0.02 in ln V), and the shape and atoms relaxed, in the same magnetic order, the pressure changes by +0.74 and −0.69 GPa, which is a bulk modulus of 35.8 GPa. Each 1% of volume changes a by 0.39%, b by 0.15% and c by 0.36%, and the angles too.", "The r²SCAN gap changes by +58 meV when squeezed and by −63 meV when stretched, so dE/d ln V is −3.02 eV and dE/dP is 84.3 meV per GPa.", "The least direct gap changes by +51 meV when squeezed and by −54 meV when stretched, so its dE/d ln V is −2.63 eV and its dE/dP is 73.5 meV per GPa.", "The integral of the spin density's size, which is 0.08 μB per atom, changes by +0.11% when squeezed and by −0.16% when stretched, so d ln m/d ln V is −0.07.", "The remaining notes are on the crystal's structure and ground state.", "Without a U, the gap in r²SCAN of a compound with moments on an open d shell can be several times too narrow."]}, "run_times": {"this_property": ["r²SCAN relaxation in a fixed cell, 11 runs (52 atoms, 75 k-points, spin-polarised): from 4.2 min (5 steps) to 11 min (10 steps) on 16 vCPUs (AMD EPYC), summing to 75 min.", "r²SCAN single point with band energies, 3 runs (52 atoms, 75 k-points, bands at 40 k-points, spin-polarised): 1.8 to 3.0 min each on 16 vCPUs (AMD EPYC), summing to 6.8 min.", "Together these used 22 vCPU-hours."]}}